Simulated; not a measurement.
{"formula": "C12H6Br2Cu2FeN8", "space_group": "C2/c", "property": "surface energy and band edges", "of": {"face": "(1 0 0)", "termination": "Cu, with C at 0.18 Å beneath it as cut"}, "method": {"name": "r²SCAN+rVV10 on a slab, with HSE06 for the band edges that are marked so", "program": "dft", "known_error": "In our tests on ten faces, ionisation energies were on average 0.4 eV off in HSE06 and 0.8 in r²SCAN, and up to 1.1 and 1.7 too low (MgO), and seven faces' affinities 0.3 and 0.4 eV off on average, and up to 0.9 and 1.2; the surface energy is untested."}, "notes": ["The cut breaks 3.3 Cu–C (2.01 Å) bonds per nm², besides 1.7 Cu–Cu (2.42 Å) contacts, for the two new faces together.", "The slab is bare and stoichiometric. A learned potential (PET-OMat) chose its cut and starting positions, from which r²SCAN+rVV10 relaxed it, with its middle held. A reconstruction may have been missed.", "The remaining notes are on the crystal's structure and ground state.", "r²SCAN+rVV10 puts Cu's and Ag's filled d levels too high, so such a compound's gap is typically 0.6 to 1.1 eV too narrow, and can close."], "caution": "Some of these results are doubtful; see the notes after them.", "structure": {"cell": {"a": 13.172, "b": 9.22, "c": 12.991, "beta": 92.11}, "sites": [["Cu", "8f", 0.0665, 0.1192, 0.6882], ["Fe", "4c", 0.25, 0.25, 0], ["C", "8f", 0.0804, 0.1621, 0.8453], ["C", "8f", 0.1218, 0.3389, 0.5273], ["C", "8f", 0.1393, 0.0403, 0.1397], ["C", "8f", 0.1455, 0.4225, 0.6903], ["C", "8f", 0.1521, 0.4717, 0.489], ["C", "8f", 0.1765, 0.4451, 0.1539], ["N", "8f", 0.119, 0.3116, 0.6277], ["N", "8f", 0.1419, 0.2079, 0.9041], ["N", "8f", 0.1845, 0.1291, 0.0967], ["N", "8f", 0.1821, 0.4209, 0.0521], ["H", "8f", 0.1439, 0.4003, 0.7719], ["H", "8f", 0.1561, 0.4898, 0.4073], ["H", "8f", 0.1994, 0.3578, 0.2052], ["Br", "8f", 0.087, 0.1917, 0.4321]], "relaxed_in": "r²SCAN+rVV10", "starting_structure": "a measured one from the Crystallography Open Database", "slab": {"atoms": 186, "thickness_A": 19.7, "surface_cell": {"a": 9.22, "b": 12.99, "gamma": 90.0}}}, "values": {"surface_energy_J_per_m2": 0.24, "ionisation_energy_eV": 5.03, "electron_affinity_eV": 3.9, "ionisation_energy_hse06_eV": 5.81, "electron_affinity_hse06_eV": 3.5, "gap_at_face_eV": 1.13, "tensile_surface_stress_averaged_over_directions_N_per_m": -0.2, "outer_atoms_move_out_from_slab_middle_A": {"Cu": -0.24}}, "ground_state": {"method": "r²SCAN+rVV10", "program": "dft", "energy_above_hull_meV_per_atom": 336, "magnetic_order": "none"}, "notes_on_the_results": {"notes": ["The band edges in HSE06 rest on its gap for the crystal, of 2.32 eV. If this gap lies between the filled and the empty d levels of Fe, HSE06 may overstate it, since in pyrite it sets such levels over 1 eV farther apart than GW does (Zhang and Jiang, 2021, Front. Chem. 9, 747972).", "The remaining notes are on the crystal's structure and ground state.", "Its volume ends 6% smaller than in the measured structure from which it began."]}, "run_times": {"this_property": ["The learned potential PET-OMat, first guess at the structure, which DFT may not use (62 atoms): 13 s on 4 vCPUs (Intel Xeon).", "The learned potential PET-OMat, screening and relaxations of candidate slabs, 4 runs: from 6.9 min (at most 128 atoms, 1 face) to 27 min (at most 128 atoms, 7 faces) on 16 vCPUs (AMD EPYC), summing to 72 min.", "r²SCAN+rVV10 relaxation in a fixed cell, 7 runs (4 k-points, cell with vacuum): from 31 s (62 atoms, 7 steps) to 3.5 min (186 atoms, 14 steps) on 16 vCPUs (AMD EPYC), summing to 11 min.", "r²SCAN+rVV10 single point, 13 runs: from 9 s (62 atoms, 18 k-points) to 63 s (186 atoms, 6 k-points, cell with vacuum) on 16 vCPUs, summing to 6.1 min.", "r²SCAN+rVV10 single point with band energies, 5 runs: from 9 s (62 atoms, 24 k-points, bands at 1 k-point) to 2.6 min (186 atoms, 6 k-points, bands at 12 k-points, cell with vacuum) on 16 vCPUs, summing to 6.7 min.", "HSE06 single point with band energies (62 atoms, 18 k-points, bands at 3 k-points): 99 s on 32 vCPUs (Intel Xeon).", "HSE06 single point, 2 runs (cell with vacuum): 36 s (62 atoms, 4 k-points) and 63 s (124 atoms, 2 k-points) on 16 vCPUs (AMD EPYC).", "Together these used 27 vCPU-hours.", "These runs were for 4 cuts of its faces together."]}}